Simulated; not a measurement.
{"formula": "YRh2B2C", "space_group": "I4/mmm", "property": "surface energy and work function", "of": {"face": "(1 0 1)", "terminations": ["Rh, with B at 0.37 Å beneath it as cut", "Y, with Rh at 0.88 Å beneath it as cut"]}, "method": {"name": "r²SCAN on a slab", "program": "dft", "known_error": "In our r²SCAN tests, work functions were 0.2 eV too low on average and up to 0.7 (37 faces of 16 crystals), and five elements' mean surface energies within 21% of measurement; compounds' are untested."}, "notes": ["The surface stress is rough: in our test on one face of a metal, it went from 0.8 to 1.9 N/m with the mesh and the thickness.", "The cut breaks 19.3 Y–Rh (3.20 Å), 9.6 Rh–B (2.18 Å), 9.6 Rh–Rh (2.66 Å) and 9.6 Y–C (2.66 Å) bonds per nm², besides 19.3 Y–B (3.05 Å) contacts, for the two new faces together.", "The slab's two sides differ, so its energy and stress are their means, and any pair of numbers is in the order of the terminations.", "The slab is bare and stoichiometric. A learned potential (PET-OMat) chose its cut and starting positions, from which r²SCAN relaxed it, with its middle held. A reconstruction may have been missed, and no other thickness was tried."], "values": {"mean_surface_energy_J_per_m2": 2.19, "work_function_eV": [4.43, 3.21], "mean_tensile_surface_stress_averaged_over_directions_N_per_m": 2.1, "outer_atoms_move_out_from_slab_middle_A": [{"Rh": -0.17}, {"Y": -0.41}]}, "structure": {"cell": {"a": 3.766, "c": 10.359}, "sites": [["Y", "2a", 0, 0, 0], ["Rh", "4d", 0, 0.5, 0.25], ["B", "4e", 0, 0, 0.3557], ["C", "2b", 0, 0, 0.5]], "relaxed_in": "r²SCAN", "starting_structure": "a calculated one from the Materials Project", "slab": {"atoms": 24, "thickness_A": 14.2, "surface_cell": {"a": 3.77, "b": 5.82, "gamma": 108.9}}}, "ground_state": {"method": "r²SCAN", "program": "dft", "energy_above_hull_meV_per_atom": 0, "magnetic_order": "none"}, "notes_on_the_results": {"notes": ["Another cut of this face gives 2.04 J/m²."]}, "run_times": {"this_property": ["The learned potential PET-OMat, first guess at the structure, which DFT may not use (6 atoms): 8 s on 4 vCPUs (AMD EPYC).", "The learned potential PET-OMat, screening and relaxations of candidate slabs, 3 runs (at most 112 atoms): from 46 s (1 face) to 4.0 min (12 faces) on 16 vCPUs, summing to 5.6 min.", "r²SCAN relaxation in a fixed cell, 4 runs (cell with vacuum): from 15 s (18 atoms, 100 k-points, 5 steps) to 78 s (24 atoms, 100 k-points, 6 steps) on 16 vCPUs (AMD EPYC), summing to 3.1 min.", "r²SCAN single point, 5 runs: from 14 s (18 atoms, 225 k-points, cell with vacuum) to 6.0 min (48 atoms, 80 k-points, cell with vacuum) on 16 vCPUs (AMD EPYC), summing to 8.4 min.", "r²SCAN single point, 3 runs (6 atoms): from 39 s (2,925 k-points) to 65 s (3,080 k-points) on 4 vCPUs (AMD EPYC), summing to 2.7 min.", "Together these used 4.7 vCPU-hours.", "These runs were for 4 cuts of its faces together."]}}